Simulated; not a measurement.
{"formula": "SrLa2Al2O7", "space_group": "I4/mmm", "property": "point defect", "of": {"defect": "La vacancy"}, "method": {"name": "r²SCAN supercell at one k-point, searched from several starting structures in PBEsol, corrected for its size, and set against HSE06's band edges", "program": "VASP 6.6.1, with our DFT code for the band edges and the permittivity, and pydefect 0.10.1 for the correction", "known_error": "This sort of defect wasn't checked systematically, but donors' levels deeper than 0.1 eV were 0.4 eV from measured ones on average, and anion vacancies' 0.6 eV, and localised holes were up to 0.8 eV too deep; formation energies were 0.5 eV off for Schottky and Frenkel pairs, nearly all in halides, and a like calculation of neutral oxygen vacancies was 0.8 eV off."}, "notes": ["Charges from +3 to −3 were calculated, in a supercell of 108 atoms whose images lie 11.3 Å apart. There, at one mean-value k-point, away from Γ, VASP relaxed 38 defect structures with PBEsol, and then, with r²SCAN, the best at each charge that the defect held. A relaxation stops, often at its first step in the second functional, once it is predicted to gain under 4 meV more in the first or 8 meV in the second, and that gain is counted. One that runs out of steps may have up to 50 meV left. The size correction (after Kumagai and Oba) uses a static permittivity of 20 to 26 by axis.", "The remaining notes are on the crystal's structure and ground state.", "The gap in r²SCAN is typically 20 to 30% too narrow, by our tests."], "caution": "Some of these results are doubtful; see the notes after them.", "structure": {"cell": {"a": 3.751, "c": 20.582}, "sites": [["Sr", "2a", 0, 0, 0], ["La", "4e", 0, 0, 0.1801], ["Al", "4e", 0, 0, 0.4107], ["O", "2b", 0, 0, 0.5], ["O", "4e", 0, 0, 0.2992], ["O", "8g", 0, 0.5, 0.099]], "relaxed_in": "r²SCAN", "starting_structure": "a calculated one from the Materials Project"}, "values": {"host_band_gap_eV": 4.38, "stable_charges": [0, -2, -3], "further_charges_may_be_stable": true, "transition_levels": [{"charges": "0/-2", "above_valence_band_eV": null, "below_conduction_band_eV": null}, {"charges": "-2/-3", "above_valence_band_eV": 1.46, "below_conduction_band_eV": 2.92, "kind": "hole localised at the defect"}], "formation_energy_with_fermi_level_at_valence_band_top_eV": {"0": null, "-1": 6.84, "-2": 6.88, "-3": 8.34}, "formation_energy_with_fermi_level_in_mid_gap_eV": 1.77, "growth_for_these_energies": {"favours_the_defect": "most", "chemical_potentials_from_elements_at_0_K_eV": {"La": -7.79}, "in_equilibrium_with": ["the phases into which the crystal would decompose, in its place", "O₂ gas at 1000 K and 1 bar", "solid LaAlO₃ from the Materials Project", "solid SrLaAlO₄ from our own calculations", "solid Sr₃Al₄O₉ (structure by analogy)"]}, "opposite_growth": {"chemical_potentials_from_elements_at_0_K_eV": {"La": -0.76}, "in_equilibrium_with": ["the phases into which the crystal would decompose, in its place", "solid LaAlO₃ from the Materials Project", "solid LaAl₂ from the Materials Project", "solid La₂O₃ from the Materials Project"], "adds_to_formation_energy_eV": 7.03}, "unpaired_electrons": {"-2": 1, "-3": 0}, "capture_of_a_carrier": {"charge_before": -2, "captures": "electron", "zero_phonon_line_eV": 2.92, "relaxation_energy_eV": 1.02, "mean_phonon_energy_meV": 64, "huang_rhys_factor": 15.9, "classical_barrier_to_nonradiative_capture_eV": 0.88, "emission_peak_if_radiative_eV": 1.9, "emission_width_at_300_K_eV": 0.65}}, "ground_state": {"method": "r²SCAN", "program": "our DFT code", "energy_above_hull_meV_per_atom": 8, "magnetic_order": "none"}, "notes_on_the_results": {"notes": ["Aligned by the mean electrostatic potential, HSE06's valence-band top lies 0.78 eV below r²SCAN's, and its conduction-band bottom 0.28 eV above r²SCAN's, whose gap is 3.31 eV with the supercell's settings. Unless it is said below, a deep level stays put while those edges move, so its depth changes by that edge's shift.", "The level (0/−2) isn't settled: at a charge of 0, its hole might trap itself in so polar a crystal, and no distortion that would trap it was calculated. At the level (−2/−3) the hole is localised on a single O (one with 2 Al, 1 La and 2 Sr neighbours). Its energy is taken from the orbital that it empties, in the distorted cell with that orbital filled, since r²SCAN would spread it out, and moves with the valence-band top from r²SCAN to HSE06. It isn't known whether the defect can turn positive.", "At a charge of −3, its 9 nearest O (at first 2.45 to 2.69 Å away) move about 0.15 Å outwards. At a charge of −1, one O atom nearby moves 2.0 Å, and then has 1 O at 1.50 Å. At a charge of −2 the defect has the localised hole. 63% of its orbital is on one O, with 16% in all on two more O nearby. The first O's 2 bonds to Al, of 1.86 Å, lengthen by 0.06 Å, its bond to La, of 2.42 Å, lengthens by 0.14 Å, and its 2 bonds to Sr, of 2.65 Å, lengthen by between 0.04 and 0.18 Å.", "These energies put the crystal 8 meV per atom above its competing phases of other formulas, which is within the functional's error, so it is taken as level with them, which narrows the chemical potentials' range or fixes them.", "At a charge of −2 the defect can capture an electron from the conduction-band bottom, which frees 2.92 eV. The atoms then move, by 2.1 amu^½ Å in mass-weighted distance, and give 1.02 eV to phonons, so the emission peaks at 1.90 eV. Of that relaxation, 0.31 eV is the correction for the cell's size, mostly for the ions' polarisation beyond it. The motion and its forces are only those within the cell. By the forces that set off that motion, the phonons' mean energy is 64 meV, and so the Huang–Rhys factor is 16. That makes the band 0.60 eV wide at half its height in the cold, and 0.65 eV at 300 K. The two states' parabolas cross 0.88 eV up, which is the classical barrier to capture without light. Any error in HSE06's gap passes into these energies. Stiff modes rule the phonons' mean energy, so the Huang–Rhys factor is a lower bound. In our tests in GaN, this method's emission peaks were 0.15 to 0.9 eV too low.", "At a charge of −1 or above, the vacancy's holes can bond the anions around it in many ways. So further starting structures brought those anions together, or moved one towards the empty site. The most promising new structures, if any, were also relaxed in r²SCAN, and count where it finds them clearly lower. A still lower one isn't ruled out. Much of the conduction-band bottom lies on La, whose 4f levels r²SCAN misplaces, so the defect's levels are less sure than usual. Not every starting structure settled in the search for a distortion that traps a hole at a charge of −3, so a lower state at a charge of −2 may have been missed.", "These further numbers aren't settled. States at a charge of +2 and 0 aren't counted, since this method can't put a further, loosely held hole on the same footing as the trapped first one. If they are counted, then by r²SCAN's own states, at +3, +2, +1, 0, −1, −2 and −3, without the trapped one, (+2/0) lies 0.68 eV above the valence-band top, (0/−3) lies 0.89 eV above the valence-band top and the metastable (0/−1) lies 1.17 eV above the valence-band top.", "With the Fermi level at the valence-band top, Sr on La's site and a distant vacancy of Sr together cost 1.0 eV less, so there this vacancy may turn into such a pair. By this method a hole also traps itself in the perfect crystal, by 0.51 eV, so no more than the rest of its depth binds it to the defect.", "These numbers aren't settled, and are only for information. With the Fermi level at the valence-band top, the formation energy came out at 6.80 eV or less at a charge of 0. A bound isn't a run's energy, but that of the next charge with a weakly bound carrier added.", "O₂ is taken as no richer than at 1000 K and 1 bar, and all else is at 0 K. With the Fermi level less than 1.60 eV below the conduction-band bottom its energy is below zero, so it would form until it had pushed the Fermi level back.", "The size correction reaches 1.7 eV, so the energy at a charge of −3 is less sure. Only the nearest neighbours are listed, so longer bonds may be left out. HSE06 often makes so wide a gap too narrow, by a few tenths of an eV or, in the widest, by over 2 eV, so levels may lie further from one edge or both than is given, and one just inside the true gap may be missed. The edges' error also passes into the formation energies of charged states, and of those with a shallow or localised carrier."]}, "run_times": {"this_property": ["Our DFT code, r²SCAN single point (12 atoms, 72 k-points): 7 s on 4 vCPUs (Intel Xeon Platinum 8488C).", "Our DFT code, HSE06 single point with band energies (12 atoms, 49 k-points, bands at 4 k-points): 49 s on 16 vCPUs (AMD EPYC).", "Our DFT code, r²SCAN single point with band energies (12 atoms, 144 k-points, bands at 4 k-points): 8 s on 4 vCPUs (Intel Xeon).", "Our DFT code, r²SCAN DFPT Γ-point phonons, permittivity and Born charges with their ground state (12 atoms, 72 k-points, further k-points of its own for the field's response): 82 s on 4 vCPUs (Intel Xeon Platinum 8124M).", "pydefect, finite-size charge corrections, 54 runs: 2 to 7 s each on 4 vCPUs, summing to 2.6 min.", "Its runs, timed or not, include those on the perfect crystal, and any on an element, but not those behind its hull of competing phases."]}}